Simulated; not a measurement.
{"formula": "Ti6CuC4", "space_group": "Cmcm", "property": "Bader charges", "method": {"name": "r²SCAN, with Bader's analysis of the density", "program": "our DFT code", "known_error": "In our tests on over 100 crystals, our DFT code's and VASP's mean charges of an element differed by 0.01 e in the median, and by about 0.3 e at most, in perchlorates, where our DFT code's match a calculation with all the electrons."}, "notes": ["Sites are numbered by element in the order of the structure's list, and are given only where an element's atoms differ by 0.05 e or more.", "A Bader charge is not an oxidation state: in a salt it's usually smaller, and in an alloy it also counts how the atoms share the space.", "Our own script averages the atoms' charges, and gives any maximum of the density on a bond between two like atoms of a non-metal or metalloid to those atoms.", "Electrons between the atoms, as in an electride, count as an atom's unless the density has a maximum there."], "structure": {"cell": {"a": 3.094, "b": 10.277, "c": 16.222}, "sites": [["Ti", "4a", 0, 0, 0], ["Ti", "4c", 0, 0.1527, 0.25], ["Ti", "8f", 0, 0.2747, 0.5777], ["Ti", "8f", 0, 0.4633, 0.1508], ["Cu", "4c", 0, 0.8414, 0.25], ["C", "8f", 0, 0.0909, 0.1227], ["C", "8f", 0, 0.3614, 0.0403]], "relaxed_in": "r²SCAN", "starting_structure": "a calculated one from the Alexandria database"}, "values": {"mean_charges_e": {"Ti": 1.57, "Cu": -1.61, "C": -1.95}, "charges_of_unlike_sites_e": {"Ti1": 1.74, "Ti2": 1.21, "Ti3": 1.72, "Ti4": 1.51, "C1": -1.98, "C2": -1.91}, "mean_basin_volumes_Å3": {"Ti": 9.3, "Cu": 20.5, "C": 13.1}}, "ground_state": {"method": "r²SCAN", "program": "our DFT code", "energy_above_hull_meV_per_atom": 28, "magnetic_order": "none"}, "run_times": {"this_property": ["Our DFT code, r²SCAN single point with Bader charges (22 atoms, 441 k-points): 39 s on 16 vCPUs (Intel Xeon)."]}}